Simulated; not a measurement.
{"formula": "YSc2PuO8", "space_group": "Cmmm", "property": "magnetic ground state among collinear orders", "method": {"name": "r²SCAN", "program": "dft", "known_error": "On compounds of Ce, Yb and the actinides in our tests, it told rightly whether a magnet has a net moment or is an antiferromagnet in 29 of 41, and gave moments to 30 of 43 that have no magnetic order."}, "notes": ["The moments are spins alone, and a site's is that within a sphere whose radius is about 0.4 of its atom's shortest bond.", "A label such as O2 counts that element's sites, in the structure's order.", "The values with spin–orbit coupling rest on a further run, with no atom moved and the spins started along c. All the others leave it out. A small change in an actinide's spin doesn't show that the coupling matters little.", "A partly filled 5f shell has several states in r²SCAN, and a calculation can end in one that is up to 0.1 eV per atom above the lowest, with another gap and another ranking of the magnetic orders.", "The moments on plutonium are the spins alone, without the orbital moment, which opposes the spin and is usually as large or larger. The real moments on plutonium, and their order, may be quite different, or they may vanish.", "r²SCAN puts the filled 5f levels of plutonium too high and the empty ones too low, so the real gap may be much wider than r²SCAN's, as it was by 1.5 to 2 eV in our tests of three dioxides.", "With spin–orbit coupling a gap in r²SCAN is usually too narrow, so it needn't be nearer the real one than the gap without."], "caution": "Some of these results are doubtful; see the notes after them.", "values": {"magnetic_order": "antiferromagnetic", "kind_of_order_is_decided_in_this_method": true, "net_moment_μB_per_formula_unit": 0.0, "site_moments_μB": {"Pu": [1.16, -1.16], "O2": [0.07, -0.07], "O3": [0.06, -0.06]}, "with_spin_orbit": {"sizes_of_spin_moments_μB": {"Pu": 1.06}}, "without_it_on_the_same_k_points": {"sizes_of_spin_moments_μB": {"Pu": 1.16}}, "list_of_orders": [{"order": "the ground state's order (spins opposed in half of the Pu–Pu pairs at 4.86 Å and none at 6.72 Å)", "energy_meV_per_magnetic_atom": -1.5}, {"order": "spins opposed in half of the Pu–Pu pairs at 4.86 Å and all at 6.72 Å", "energy_meV_per_magnetic_atom": -1.3}, {"order": "spins opposed in none of the Pu–Pu pairs at 4.86 Å and all at 6.72 Å", "energy_meV_per_magnetic_atom": -0.1}, {"order": "parallel spins", "energy_meV_per_magnetic_atom": 0}, {"order": "spins opposed in all of the Pu–Pu pairs at 4.86 Å and all at 6.72 Å", "energy_meV_per_magnetic_atom": 0.1}]}, "structure": {"cell": {"a": 6.874, "b": 6.875, "c": 6.722}, "sites": [["Y", "2a", 0, 0, 0], ["Sc", "4l", 0, 0.5, 0.2328], ["Pu", "2d", 0, 0, 0.5], ["O", "4i", 0, 0.317, 0], ["O", "4j", 0, 0.2865, 0.5], ["O", "8o", 0.1949, 0, 0.2754]], "relaxed_in": "r²SCAN", "starting_structure": "a calculated one from the Alexandria database"}, "ground_state": {"method": "r²SCAN", "program": "dft", "energy_above_hull_meV_per_atom": 117}, "notes_on_the_results": {"notes": ["By their coarse meshes of k-points, the list's energies can be several meV off.", "Spins are opposed in half of the Pu–Pu pairs at 4.86 Å and in none at 6.72 Å. The spins form alternating (110) layers, 4.9 Å apart.", "This is the lowest state found from seven collinear starts. The list's distances and energies, per Pu, are from rougher runs with fewer k-points, on the structure relaxed from parallel spins. With the full k-points, and relaxed only where that promised a gain, this state lies 1.4 meV per Pu below parallel spins. Relaxing this order promised next to no gain, so its structure is the one to which the parallel start relaxed. The list leaves out further states, from +0.2 up."]}}